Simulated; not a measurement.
{"formula": "KCuUSe3", "space_group": "Cmcm", "property": "orbital make-up of the electronic states", "method": {"name": "r²SCAN+rVV10, with Löwdin's projections of the states", "program": "our DFT code", "known_error": "In our tests on 61 crystals, our DFT code and VASP agreed within 0.05 eV on a centre and 1 point on a share nine times in ten, but another choice of orbitals often changes a share by 10 to 60% of itself, and typically moves a centre by 0.1 eV, or by 0.3 for an early metal's d and 0.7 for a metal's p."}, "notes": ["Our DFT code projects the states on free atoms' orbitals, made orthogonal by Löwdin's method, and our own script averages over energy, so counts and shares are approximate.", "A shell's centre is the mean energy of the middle 80% of its filled states, over all its element's atoms, and its marks are the means around their 10% and 90% points. Its count includes its share of the bonds, so a formally empty shell has one too.", "Energies are from the valence-band top, and states are counted down to −12 eV, or −17 for K 3p, U 6d and Se 4p. A shell may have gaps between its marks, so its centre is a mean and needn't be a level. Weight in a distant band can pull a mark far out, and the centre too.", "In reality the 5f states of U are much changed by spin–orbit coupling and by correlation, which are left out, so their figures are only a rough guide.", "The shares of the highest filled and the lowest empty state are means over any states that are degenerate with them. Those within 0.3 eV can differ, since a flatter band nearby can outweigh that state.", "The rest of the states lies in shells that aren't named, such as most elements' outer s, or in no orbital, as between the atoms. Most metals' empty p shells aren't projected on, so their neighbours' counts and shares take in part of that weight.", "The d shell of U is wide enough to take in part of the neighbours' states, so its weight in the filled states can be too high.", "These states are calculated without spin–orbit coupling, which would split Se 4p.", "The remaining notes are on the crystal's structure and ground state.", "A partly filled 5f shell has several states in r²SCAN, and a calculation can end in one that is up to 0.1 eV per atom above the lowest, with another gap and another ranking of the magnetic orders.", "The ground state's moments on uranium are the spins alone, without the orbital moments that spin–orbit coupling brings. The real moments on uranium, and their order, may be quite different, or they may vanish.", "r²SCAN puts the filled 5f levels of uranium too high and the empty ones too low, so the real gap may be much wider than r²SCAN's.", "r²SCAN+rVV10 can choose the wrong magnetic order, or give one to a crystal that really has none."], "caution": "The crystal's structure or ground state is in some doubt; see the notes after the results.", "structure": {"cell": {"a": 4.09, "b": 14.267, "c": 10.7}, "sites": [["K", "4c", 0, 0.2547, 0.25], ["Cu", "4c", 0, 0.534, 0.25], ["U", "4a", 0, 0, 0], ["Se", "4c", 0, 0.9345, 0.25], ["Se", "8f", 0, 0.3694, 0.5645]], "relaxed_in": "r²SCAN+rVV10", "starting_structure": "a calculated one from the Materials Project"}, "values": {"filled_shells": {"K 3p": {"electrons_per_atom": 6.0, "centre_eV": -14.1, "lower_mark_eV": -14.2, "upper_mark_eV": -13.8}, "Cu 3d": {"electrons_per_atom": 9.7, "centre_eV": -2.36, "lower_mark_eV": -3.6, "upper_mark_eV": -1.1}, "U 6d": {"electrons_per_atom": 2.5, "centre_eV": null, "lower_mark_eV": null, "upper_mark_eV": -1.6}, "U 5f": {"electrons_per_atom": 2.9, "centre_eV": -0.7, "lower_mark_eV": -2.5, "upper_mark_eV": -0.1}, "Se 4p": {"electrons_per_atom": 4.6, "centre_eV": -2.9, "lower_mark_eV": -4.5, "upper_mark_eV": -1.2}}, "shares_within_0.3_eV_of_the_valence_band_top_percent": {"U 5f": 87, "Se 4p": 10, "Cu 3d": 1, "U 6d": 1, "the rest": 1}, "shares_within_0.3_eV_of_the_conduction_band_bottom_percent": {"U 5f": 82, "Se 4p": 7, "U 6d": 6, "Cu 3d": 3, "the rest": 3}, "shares_of_the_highest_filled_state_percent": {"U 5f": 82, "Se 4p": 18, "the rest": 1}, "shares_of_the_lowest_empty_state_percent": {"U 5f": 86, "Se 4p": 6, "Cu 3d": 3, "U 6d": 2, "the rest": 3}, "other_spins_edge_below_the_valence_band_top_eV": 0.59, "other_spins_edge_above_the_conduction_band_bottom_eV": 1.0, "top_and_bottom_have_opposite_spins": false}, "ground_state": {"method": "r²SCAN+rVV10", "program": "our DFT code", "energy_above_hull_meV_per_atom": 0, "magnetic_order": "ferromagnetic", "kind_of_order_is_decided_in_this_method": false}, "notes_on_the_results": {"notes": ["Part of U 6d lies far down, among the s bands, which pull its lower mark down to −12.9 eV, and can pull its centre too, which comes out at −4.41 eV, so neither is given as a value.", "The highest energy at which K 3p holds most of the states is −13.98 eV, and the next band begins 0.10 eV above that.", "The remaining notes are on the crystal's structure and ground state.", "The magnetic order is undecided, since the lowest states are too close to rank with confidence."]}, "run_times": {"this_property": ["Our DFT code, r²SCAN+rVV10 single point with density of states (12 atoms, 192 k-points, 1,176-point k-mesh for the density of states, spin-polarised): 5.2 min on 16 vCPUs (AMD EPYC)."]}}